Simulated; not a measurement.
{"formula": "Ba2InSbO", "space_group": "P2_1/m", "property": "electric field gradients and quadrupole couplings", "method": {"name": "r²SCAN+rVV10", "program": "dft", "known_error": "In our tests on 74 crystals, 83 quadrupole couplings of various elements lay typically 10% from the measured ones, and within 25% four times in five, though small ones can be far off."}, "notes": ["The gradients are for atoms at rest. Vzz is the tensor's principal value of largest size. A coupling is the size of eQVzz/h, for the isotope's tabulated quadrupole moment Q (Stone, IAEA, INDC(NDS)-0833, 2021). A site's number counts its element's sites in the structure's order.", "Spin–orbit coupling is left out, which can move the gradients at and beside In and Sb. In our tests it moved some heavy elements' by next to nothing, and Bi's in Bi₂Se₃ by over half.", "The remaining notes are on the crystal's structure and ground state.", "The gap of an oxide of Zn, Cd, In or tetravalent Sn in r²SCAN+rVV10 is often half the real one."], "structure": {"cell": {"a": 7.034, "b": 4.582, "c": 10.242, "beta": 104.78}, "sites": [["Ba", "2e", 0.1768, 0.25, 0.395], ["Ba", "2e", 0.7092, 0.25, 0.9151], ["In", "2e", 0.6479, 0.25, 0.3285], ["Sb", "2e", 0.1793, 0.25, 0.7939], ["O", "2e", 0.3454, 0.25, 0.212]], "relaxed_in": "r²SCAN+rVV10", "starting_structure": "a calculated one from the Alexandria database"}, "values": {"sites": {"Ba1": {"Vzz_1e21_V_per_m2": -7.8, "asymmetry": 0.04, "isotope": "137Ba", "quadrupole_coupling_size_MHz": 44.5, "highest_NQR_line_MHz": 22.3}, "Ba2": {"Vzz_1e21_V_per_m2": -18.0, "asymmetry": 0.51, "isotope": "137Ba", "quadrupole_coupling_size_MHz": 103, "highest_NQR_line_MHz": 53.7}, "In": {"Vzz_1e21_V_per_m2": -10.8, "asymmetry": 0.28, "isotope": "115In", "quadrupole_coupling_size_MHz": 202, "highest_NQR_line_MHz": 33.4}, "Sb": {"Vzz_1e21_V_per_m2": -15.8, "asymmetry": 0.08, "Vzz_axis": "at 89° to its shortest bond (to In)", "isotope": "121Sb", "quadrupole_coupling_size_MHz": 208, "highest_NQR_line_MHz": 62.3}, "O": {"Vzz_1e21_V_per_m2": 5.67, "asymmetry": 0.33, "isotope": "17O", "quadrupole_coupling_size_MHz": 3.51, "highest_NQR_line_MHz": 1.03}}}, "ground_state": {"method": "r²SCAN+rVV10", "program": "dft", "energy_above_hull_meV_per_atom": 45, "magnetic_order": "none"}, "notes_on_the_results": {"notes": ["By Löwdin's projections, Sb's p orbital along the axis of Vzz holds 1.40 electrons, and the two across it 1.21 each on average. These counts move charge from anions to cations, so they compare only between sites with like neighbours, and to about 0.03 electron. In our tests an imbalance of under 0.2 electron followed the gradient poorly."]}, "run_times": {"this_property": ["r²SCAN+rVV10 single point with electric field gradients (10 atoms, 120 k-points): 10 s on 16 vCPUs (AMD EPYC).", "r²SCAN+rVV10 single point (10 atoms, 120 k-points): 12 s on 16 vCPUs (AMD EPYC).", "Together these used 5.9 vCPU-minutes."]}}